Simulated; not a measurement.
{"formula": "GeF4", "space_group": "I-43m", "property": "effective masses", "method": {"name": "r²SCAN+rVV10 without spin–orbit coupling or phonons, as the bare bands' conductivity masses, averaged over each edge's carriers at 300 K", "program": "The DFT code and BoltzTraP2 26.3.1"}, "notes": ["The distance to the next band is the least at one k-point, among the states within 0.1 eV of the edge.", "The remaining notes are on the crystal's structure and ground state.", "A real form can lie above another if it is made at high pressure or temperature. DFT can also misrank two forms, as r²SCAN puts rutile above anatase, and hcp Co above bcc.", "In a crystal of molecules, the gap in r²SCAN+rVV10 was typically 35 to 45% narrower than by G₀W₀ in our tests."], "caution": "Some of these results are doubtful; see the notes after them.", "structure": {"cell": {"a": 5.271}, "sites": [["Ge", "2a", 0, 0, 0], ["F", "8c", 0.1852, 0.1852, 0.1852]], "relaxed_in": "r²SCAN+rVV10", "starting_structure": "a measured one from the Crystallography Open Database"}, "values": {"electron_mass_mₑ": 0.72, "electron_density_of_states_mass_mₑ": 0.71, "effective_density_of_conduction_states_at_300_K_per_cm3": 1.5e+19, "conduction_bottom_at": "Γ", "distance_to_the_next_conduction_band_eV": "over 5", "hole_mass_mₑ": 5.7, "hole_density_of_states_mass_mₑ": 11, "effective_density_of_valence_states_at_300_K_per_cm3": 8.8e+20, "valence_top_at": "H", "distance_to_the_next_valence_band_eV": 0.0}, "ground_state": {"method": "r²SCAN+rVV10", "program": "dft", "energy_above_hull_meV_per_atom": 25, "magnetic_order": "none"}, "notes_on_the_results": {"notes": ["Electrons, whose edge lies at Γ: 0.72 mₑ in all directions. Their density-of-states mass, with all bands and valleys, is 0.71 mₑ. At the edge's own wavevector, the next band lies 6.55 eV higher. Among the states within 0.1 eV of the edge, that vertical distance falls to about 6.44 eV.", "Three bands meet at the valence top, to within 5 meV.", "The remaining notes are on the crystal's structure and ground state.", "Its volume ends 11% smaller than in the measured structure from which it began. The calculation leaves out thermal and zero-point expansion.", "The crystal lies 25 meV per atom above another structure of this formula, one from our own calculations in space group Cmce, whose strongest bonds, judged by their lengths, form layers."], "on_the_method": {"known_error": "We have no test on crystals of molecules or on bands as narrow as its holes', whose masses depend strongly on the functional, and whose real carriers often hop as small polarons."}}, "run_times": {"this_property": ["r²SCAN+rVV10 single point with band energies, 6 runs (5 atoms, 5×5×5 k-mesh): from 4 s (bands at 1 k-point) to 11 s (bands at 320 k-points) on 4 vCPUs (AMD EPYC), summing to 41 s.", "BoltzTraP2, band interpolation and Boltzmann transport (5 atoms, 6 bands, 112 irreducible k-points): 8 s on 4 vCPUs (AMD EPYC).", "Together these used 3.3 vCPU-minutes."]}}